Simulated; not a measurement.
{"formula": "Rb2KInBr4", "space_group": "P2/m", "property": "Bader charges", "method": {"name": "r²SCAN+rVV10, with Bader's analysis of the density", "program": "our DFT code", "known_error": "In our tests on over 100 crystals, our DFT code's and VASP's mean charges of an element differed by 0.01 e in the median, and by about 0.3 e at most, in perchlorates, where our DFT code's match a calculation with all the electrons."}, "notes": ["A Bader charge is not an oxidation state: in a salt it's usually smaller, and in an alloy it also counts how the atoms share the space.", "Our own script averages the atoms' charges, and gives any maximum of the density on a bond between two like atoms of a non-metal or metalloid to those atoms.", "The remaining notes are on the crystal's structure and ground state.", "The gap of a halide in r²SCAN+rVV10 is typically 25 to 35% too narrow, by our tests."], "values": {"mean_charges_e": {"Rb": 0.83, "K": 0.84, "In": 0.72, "Br": -0.81}, "mean_basin_volumes_Å3": {"Rb": 29.3, "K": 22.3, "In": 32.8, "Br": 46.4}}, "structure": {"cell": {"a": 8.177, "b": 4.74, "c": 8.237, "beta": 109.44}, "sites": [["Rb", "1a", 0, 0, 0], ["Rb", "1f", 0, 0.5, 0.5], ["K", "1e", 0.5, 0.5, 0], ["In", "1g", 0.5, 0, 0.5], ["Br", "2m", 0.2621, 0, 0.7558], ["Br", "2n", 0.2604, 0.5, 0.251]], "relaxed_in": "r²SCAN+rVV10", "starting_structure": "a calculated one from the Alexandria database"}, "ground_state": {"method": "r²SCAN+rVV10", "program": "our DFT code", "energy_above_hull_meV_per_atom": 31, "magnetic_order": "none"}, "run_times": {"this_property": ["Our DFT code, r²SCAN+rVV10 single point with Bader charges (8 atoms, 120 k-points): 44 s on 4 vCPUs (Intel Xeon)."]}}